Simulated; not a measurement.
{"material": "amorphous Mg₁O₀.₆₁N₀.₂₆ on GaN", "family": "amorphous insulators on GaN and silicon carbide", "design": {"channel": "GaN", "host": "Mg", "guest": null, "share": 0.1, "nitrogen": 0.3}, "what": "one periodic stack of amorphous Mg₁O₀.₆₁N₀.₂₆ and GaN(0001), with two interfaces", "formula": "Ga120Mg78H18N142O54", "method": "Quenched from the melt with the learned potential PET-MAD, and partly relaxed in r²SCAN with the channel's inner planes held. The barriers use this stack's line-up, HSE06 edges for the channel, and dielectric-dependent PBE0 edges for the vibrating glass. The channel is two mirrored halves, whose backs are capped with hydrogen and face each other across a gap.", "check_against_measurements": {"summary": "Barriers for holes were compared with 18 photoemission values from three groups, mostly of simple oxides on GaN. A change of insulator within one group's values was 0.63 eV off, against 1.03 eV for predicting no change, but among the metal oxides alone it was hardly better than predicting no change. Barriers for electrons failed the same check (1.6 eV off, no better than no change), and oxynitrides, the interface's own dipole and the other properties are unchecked.", "properties": {"barrier for holes": {"bar": "missed, with an error in a change of 0.63 eV, where 0.5 was allowed and predicting no change gives 1.03", "least_change_taken_as_resolved": "0.65 eV"}}, "failed": {"barrier for electrons": "an error in a change of 1.63 eV, against a bar of 0.50 and 1.60 for predicting no change"}}, "known_limit": "Against 12 measured cases on GaN and SiC, ten of this method's conduction edges were within about 0.8 eV, as often high as low. MgO's was about 3 eV too low, and that of an oxide of Al and Ti 1.5 eV too high. So a change in the barrier for electrons between insulators was no better than predicting none.", "caveats": ["By our own rule, a cell is partly crystallised if its cations' strongest Bragg peak is over half a perfect crystal's. Glassy ones have 0.15 to 0.4 of it, and some lie between.", "The hybrid's gaps of these glasses can miss those of real films by about 2 eV either way. Silica's is 9.9 eV against a measured 8.9 (Afanas'ev and Stesmans, 2000), and MgO's barriers on GaN are 2.3 eV for holes and 0.1 for electrons, against a measured 1.2 and 2.8 (Supardan and colleagues, 2019)."], "why_null": "On GaN, this method put the conduction edge about 3 eV too low for MgO, and 1.5 eV too high for an oxide of Al and Ti, so it gives no barrier for electrons for insulators like those.", "against_photoemission": "This very pair wasn't compared. In the check's MgO on GaN, the insulator's conduction edge over the channel's valence edge is 2.91 eV below one group's measured value, and the barrier for holes is 1.12 eV above one group's measured value. Nitrogen moves the valence edge, and this design may miss by another amount.", "quench_ps": 13.8, "partly_crystallised": false, "strongest_bragg_peak_of_the_cations": 0.265, "barriers_ev": {"electrons": null, "holes": -0.084}, "r2scan_gap_at_one_k_point_ev": 1.161, "largest_force_left_ev_angstrom": 0.036, "structure_from_learned_potential": {"lattice_angstrom": [[9.567, 5.524, 0.0], [-9.567, 5.524, 0.0], [0.0, 0.0, 49.098]], "sites_fractional": [["Ga", 0.0007, 0.5061, 0.5765], ["Ga", 0.1682, 0.8362, 0.5695], ["Ga", 0.0008, 0.0023, 0.5693], ["Ga", 0.1637, 0.3324, 0.5753], ["Ga", 0.3317, 0.6675, 0.5694], ["Ga", 0.3349, 0.1687, 0.5697], ["Ga", 0.5022, 0.5021, 0.5738], ["Ga", 0.6707, 0.8375, 0.5685], ["Ga", 0.5008, 0.0058, 0.5756], ["Ga", 0.6678, 0.3363, 0.5717], ["Ga", 0.8334, 0.6727, 0.5711], ["Ga", 0.8336, 0.168, 0.5704], ["N", 0.1637, 0.6663, 0.5583], ["N", 0.3369, 0.0023, 0.5582], ["N", 0.1678, 0.1707, 0.5583], ["N", 0.3321, 0.4981, 0.5593], ["N", 0.5008, 0.8385, 0.5589], ["N", 0.5021, 0.3366, 0.5584], ["N", 0.666, 0.6673, 0.5578], ["N", 0.8362, 0.0043, 0.5568], ["N", 0.6655, 0.1682, 0.559], ["N", 0.8352, 0.5045, 0.5598], ["N", 0.0004, 0.8351, 0.5575], ["N", 0.0011, 0.3391, 0.56], ["Ga", 0.1651, 0.6653, 0.5187], ["Ga", 0.3348, 0.0004, 0.5186], ["Ga", 0.1671, 0.1684, 0.5186], ["Ga", 0.333, 0.4985, 0.5194], ["Ga", 0.4997, 0.8349, 0.5189], ["Ga", 0.5009, 0.3345, 0.5187], ["Ga", 0.6661, 0.6656, 0.5184], ["Ga", 0.8339, 0.001, 0.5176], ["Ga", 0.6657, 0.1663, 0.5191], ["Ga", 0.8345, 0.5004, 0.5195], ["Ga", 0.9997, 0.8332, 0.518], ["Ga", 0.0014, 0.3354, 0.5199], ["N", 0.0, 0.5, 0.5055], ["N", 0.1667, 0.8333, 0.5055], ["N", 0.0, 0.0, 0.5055], ["N", 0.1667, 0.3333, 0.5055], ["N", 0.3333, 0.6667, 0.5055], ["N", 0.3333, 0.1667, 0.5055], ["N", 0.5, 0.5, 0.5055], ["N", 0.6667, 0.8333, 0.5055], ["N", 0.5, 0.0, 0.5055], ["N", 0.6667, 0.3333, 0.5055], ["N", 0.8333, 0.6667, 0.5055], ["N", 0.8333, 0.1667, 0.5055], ["Ga", 0.0, 0.5, 0.4657], ["Ga", 0.1667, 0.8333, 0.4657], ["Ga", 0.0, 0.0, 0.4657], ["Ga", 0.1667, 0.3333, 0.4657], ["Ga", 0.3333, 0.6667, 0.4657], ["Ga", 0.3333, 0.1667, 0.4657], ["Ga", 0.5, 0.5, 0.4657], ["Ga", 0.6667, 0.8333, 0.4657], ["Ga", 0.5, 0.0, 0.4657], ["Ga", 0.6667, 0.3333, 0.4657], ["Ga", 0.8333, 0.6667, 0.4657], ["Ga", 0.8333, 0.1667, 0.4657], ["N", 0.1667, 0.6667, 0.4526], ["N", 0.3333, 1.0, 0.4526], ["N", 0.1667, 0.1667, 0.4526], ["N", 0.3333, 0.5, 0.4526], ["N", 0.5, 0.8333, 0.4526], ["N", 0.5, 0.3333, 0.4526], ["N", 0.6667, 0.6667, 0.4526], ["N", 0.8333, 1.0, 0.4526], ["N", 0.6667, 0.1667, 0.4526], ["N", 0.8333, 0.5, 0.4526], ["N", 0.0, 0.8333, 0.4526], ["N", 1.0, 0.3333, 0.4526], ["Ga", 0.1667, 0.6667, 0.4128], ["Ga", 0.3333, 1.0, 0.4128], ["Ga", 0.1667, 0.1667, 0.4128], ["Ga", 0.3333, 0.5, 0.4128], ["Ga", 0.5, 0.8333, 0.4128], ["Ga", 0.5, 0.3333, 0.4128], ["Ga", 0.6667, 0.6667, 0.4128], ["Ga", 0.8333, 1.0, 0.4128], ["Ga", 0.6667, 0.1667, 0.4128], ["Ga", 0.8333, 0.5, 0.4128], ["Ga", 0.0, 0.8333, 0.4128], ["Ga", 1.0, 0.3333, 0.4128], ["N", 0.0, 0.5, 0.3997], ["N", 0.1667, 0.8333, 0.3997], ["N", 0.0, 0.0, 0.3997], ["N", 0.1667, 0.3333, 0.3997], ["N", 0.3333, 0.6667, 0.3997], ["N", 0.3333, 0.1667, 0.3997], ["N", 0.5, 0.5, 0.3997], ["N", 0.6667, 0.8333, 0.3997], ["N", 0.5, 0.0, 0.3997], ["N", 0.6667, 0.3333, 0.3997], ["N", 0.8333, 0.6667, 0.3997], ["N", 0.8333, 0.1667, 0.3997], ["Ga", 0.0, 0.5, 0.3599], ["Ga", 0.1667, 0.8333, 0.3599], ["Ga", 0.0, 0.0, 0.3599], ["Ga", 0.1667, 0.3333, 0.3599], ["Ga", 0.3333, 0.6667, 0.3599], ["Ga", 0.3333, 0.1667, 0.3599], ["Ga", 0.5, 0.5, 0.3599], ["Ga", 0.6667, 0.8333, 0.3599], ["Ga", 0.5, 0.0, 0.3599], ["Ga", 0.6667, 0.3333, 0.3599], ["Ga", 0.8333, 0.6667, 0.3599], ["Ga", 0.8333, 0.1667, 0.3599], ["N", 0.1667, 0.6667, 0.3468], ["N", 0.3333, 1.0, 0.3468], ["N", 0.1667, 0.1667, 0.3468], ["N", 0.3333, 0.5, 0.3468], ["N", 0.5, 0.8333, 0.3468], ["N", 0.5, 0.3333, 0.3468], ["N", 0.6667, 0.6667, 0.3468], ["N", 0.8333, 1.0, 0.3468], ["N", 0.6667, 0.1667, 0.3468], ["N", 0.8333, 0.5, 0.3468], ["N", 0.0, 0.8333, 0.3468], ["N", 1.0, 0.3333, 0.3468], ["H", 0.3333, 1.0, 0.3261], ["H", 0.1667, 0.1667, 0.3261], ["H", 0.3333, 0.5, 0.3261], ["H", 0.5, 0.8333, 0.3261], ["H", 0.6667, 0.6667, 0.3261], ["H", 0.6667, 0.1667, 0.3261], ["H", 0.8333, 0.5, 0.3261], ["H", 0.0, 0.8333, 0.3261], ["H", 1.0, 0.3333, 0.3261], ["Ga", 0.0191, 0.4958, 0.0018], ["Ga", 0.1655, 0.8295, 0.0017], ["Ga", 0.0023, 0.0032, 0.999], ["Ga", 0.1674, 0.3491, 0.0014], ["Ga", 0.3173, 0.6463, 0.0017], ["Ga", 0.3329, 0.1659, 0.0009], ["Ga", 0.4988, 0.4967, 0.0005], ["Ga", 0.6647, 0.8288, 0.9975], ["Ga", 0.4968, 0.9917, 0.9978], ["Ga", 0.6706, 0.3319, 0.9985], ["Ga", 0.8426, 0.6685, 0.9997], ["Ga", 0.8352, 0.1628, 0.0006], ["N", 0.1669, 0.67, 0.0162], ["N", 0.3351, 0.998, 0.0126], ["N", 0.1673, 0.1742, 0.0119], ["N", 0.3419, 0.4976, 0.0161], ["N", 0.4935, 0.823, 0.0105], ["N", 0.5053, 0.3327, 0.0125], ["N", 0.6702, 0.6647, 0.0114], ["N", 0.8295, 0.9927, 0.0123], ["N", 0.6632, 0.1605, 0.0113], ["N", 0.8424, 0.4975, 0.0108], ["N", 0.0026, 0.8373, 0.0133], ["N", 0.9931, 0.3229, 0.0158], ["Ga", 0.1667, 0.6674, 0.0546], ["Ga", 0.3341, 0.9995, 0.0527], ["Ga", 0.1664, 0.1678, 0.0524], ["Ga", 0.3346, 0.4996, 0.0545], ["Ga", 0.4994, 0.8321, 0.052], ["Ga", 0.5009, 0.3336, 0.0527], ["Ga", 0.667, 0.6668, 0.0522], ["Ga", 0.8329, 0.9988, 0.0524], ["Ga", 0.6661, 0.1659, 0.0521], ["Ga", 0.8346, 0.4995, 0.0522], ["Ga", 0.0003, 0.8341, 0.053], ["Ga", 0.999, 0.3319, 0.0544], ["N", 0.0, 0.5, 0.0659], ["N", 0.1667, 0.8333, 0.0659], ["N", 0.0, 0.0, 0.0659], ["N", 0.1667, 0.3333, 0.0659], ["N", 0.3333, 0.6667, 0.0659], ["N", 0.3333, 0.1667, 0.0659], ["N", 0.5, 0.5, 0.0659], ["N", 0.6667, 0.8333, 0.0659], ["N", 0.5, 0.0, 0.0659], ["N", 0.6667, 0.3333, 0.0659], ["N", 0.8333, 0.6667, 0.0659], ["N", 0.8333, 0.1667, 0.0659], ["Ga", 0.0, 0.5, 0.1058], ["Ga", 0.1667, 0.8333, 0.1058], ["Ga", 0.0, 0.0, 0.1058], ["Ga", 0.1667, 0.3333, 0.1058], ["Ga", 0.3333, 0.6667, 0.1058], ["Ga", 0.3333, 0.1667, 0.1058], ["Ga", 0.5, 0.5, 0.1058], ["Ga", 0.6667, 0.8333, 0.1058], ["Ga", 0.5, 0.0, 0.1058], ["Ga", 0.6667, 0.3333, 0.1058], ["Ga", 0.8333, 0.6667, 0.1058], ["Ga", 0.8333, 0.1667, 0.1058], ["N", 0.1667, 0.6667, 0.1188], ["N", 0.3333, 1.0, 0.1188], ["N", 0.1667, 0.1667, 0.1188], ["N", 0.3333, 0.5, 0.1188], ["N", 0.5, 0.8333, 0.1188], ["N", 0.5, 0.3333, 0.1188], ["N", 0.6667, 0.6667, 0.1188], ["N", 0.8333, 1.0, 0.1188], ["N", 0.6667, 0.1667, 0.1188], ["N", 0.8333, 0.5, 0.1188], ["N", 0.0, 0.8333, 0.1188], ["N", 1.0, 0.3333, 0.1188], ["Ga", 0.1667, 0.6667, 0.1587], ["Ga", 0.3333, 1.0, 0.1587], ["Ga", 0.1667, 0.1667, 0.1587], ["Ga", 0.3333, 0.5, 0.1587], ["Ga", 0.5, 0.8333, 0.1587], ["Ga", 0.5, 0.3333, 0.1587], ["Ga", 0.6667, 0.6667, 0.1587], ["Ga", 0.8333, 1.0, 0.1587], ["Ga", 0.6667, 0.1667, 0.1587], ["Ga", 0.8333, 0.5, 0.1587], ["Ga", 0.0, 0.8333, 0.1587], ["Ga", 1.0, 0.3333, 0.1587], ["N", 0.0, 0.5, 0.1717], ["N", 0.1667, 0.8333, 0.1717], ["N", 0.0, 0.0, 0.1717], ["N", 0.1667, 0.3333, 0.1717], ["N", 0.3333, 0.6667, 0.1717], ["N", 0.3333, 0.1667, 0.1717], ["N", 0.5, 0.5, 0.1717], ["N", 0.6667, 0.8333, 0.1717], ["N", 0.5, 0.0, 0.1717], ["N", 0.6667, 0.3333, 0.1717], ["N", 0.8333, 0.6667, 0.1717], ["N", 0.8333, 0.1667, 0.1717], ["Ga", 0.0, 0.5, 0.2116], ["Ga", 0.1667, 0.8333, 0.2116], ["Ga", 0.0, 0.0, 0.2116], ["Ga", 0.1667, 0.3333, 0.2116], ["Ga", 0.3333, 0.6667, 0.2116], ["Ga", 0.3333, 0.1667, 0.2116], ["Ga", 0.5, 0.5, 0.2116], ["Ga", 0.6667, 0.8333, 0.2116], ["Ga", 0.5, 0.0, 0.2116], ["Ga", 0.6667, 0.3333, 0.2116], ["Ga", 0.8333, 0.6667, 0.2116], ["Ga", 0.8333, 0.1667, 0.2116], ["N", 0.1667, 0.6667, 0.2246], ["N", 0.3333, 1.0, 0.2246], ["N", 0.1667, 0.1667, 0.2246], ["N", 0.3333, 0.5, 0.2246], ["N", 0.5, 0.8333, 0.2246], ["N", 0.5, 0.3333, 0.2246], ["N", 0.6667, 0.6667, 0.2246], ["N", 0.8333, 1.0, 0.2246], ["N", 0.6667, 0.1667, 0.2246], ["N", 0.8333, 0.5, 0.2246], ["N", 0.0, 0.8333, 0.2246], ["N", 1.0, 0.3333, 0.2246], ["H", 0.3333, 1.0, 0.2454], ["H", 0.1667, 0.1667, 0.2454], ["H", 0.3333, 0.5, 0.2454], ["H", 0.5, 0.8333, 0.2454], ["H", 0.6667, 0.6667, 0.2454], ["H", 0.6667, 0.1667, 0.2454], ["H", 0.8333, 0.5, 0.2454], ["H", 0.0, 0.8333, 0.2454], ["H", 1.0, 0.3333, 0.2454], ["N", 0.0167, 0.4683, 0.7048], ["Mg", 0.4328, 0.8396, 0.67], ["Mg", 0.7358, 0.2581, 0.7435], ["Mg", 0.9823, 0.3284, 0.6242], ["Mg", 0.9538, 0.3054, 0.7854], ["Mg", 0.6015, 0.2541, 0.8501], ["Mg", 0.053, 0.0571, 0.6805], ["O", 0.5616, 0.941, 0.8256], ["Mg", 0.2535, 0.4461, 0.7926], ["Mg", 0.29, 0.4751, 0.9427], ["Mg", 0.0129, 0.8469, 0.6242], ["N", 0.7069, 0.5759, 0.9125], ["O", 0.2247, 0.8092, 0.824], ["Mg", 0.818, 0.5195, 0.6248], ["O", 0.8425, 0.2967, 0.6544], ["O", 0.3326, 0.6716, 0.6076], ["N", 0.5889, 0.8312, 0.8922], ["N", 0.2201, 0.7516, 0.665], ["O", 0.1611, 0.8047, 0.964], ["Mg", 0.1902, 0.0894, 0.7311], ["O", 0.0057, 0.0026, 0.9614], ["O", 0.3345, 0.1638, 0.6078], ["Mg", 0.769, 0.095, 0.8274], ["Mg", 0.7772, 0.2373, 0.6906], ["N", 0.1607, 0.2205, 0.7057], ["Mg", 0.2871, 0.1841, 0.8318], ["Mg", 0.8518, 0.7768, 0.6802], ["Mg", 0.5109, 0.8302, 0.6182], ["O", 0.9985, 0.5721, 0.8685], ["Mg", 0.0412, 0.7349, 0.8448], ["Mg", 0.5034, 0.1617, 0.6876], ["O", 0.3624, 0.2577, 0.7517], ["Mg", 0.8112, 0.5076, 0.9392], ["O", 0.0299, 0.3328, 0.8828], ["O", 0.9995, 0.9986, 0.6072], ["O", 0.6636, 0.8256, 0.9582], ["O", 0.9292, 0.6289, 0.8125], ["Mg", 0.8423, 0.0015, 0.624], ["N", 0.5024, 0.0063, 0.6153], ["Mg", 0.1679, 0.1525, 0.6225], ["N", 0.5066, 0.5035, 0.6123], ["Mg", 0.3976, 0.0881, 0.7521], ["O", 0.8308, 0.1564, 0.6082], ["Mg", 0.8595, 0.5234, 0.7112], ["Mg", 0.66, 0.6828, 0.6243], ["O", 0.3858, 0.2748, 0.9129], ["O", 0.8827, 0.406, 0.7647], ["N", 0.2994, 0.6482, 0.9228], ["O", 0.9023, 0.9616, 0.9065], ["O", 0.4667, 0.2834, 0.6633], ["O", 0.1861, 0.9748, 0.921], ["Mg", 0.2051, 0.3062, 0.8854], ["O", 0.1907, 0.9703, 0.7611], ["Mg", 0.0211, 0.8494, 0.9435], ["Mg", 0.9722, 0.5064, 0.6638], ["Mg", 0.5439, 0.6828, 0.7357], ["O", 0.7089, 0.7803, 0.7047], ["Mg", 0.4934, 0.326, 0.6236], ["Mg", 0.4863, 0.3257, 0.9466], ["O", 0.7771, 0.2612, 0.8407], ["O", 0.7111, 0.8129, 0.7612], ["N", 0.8294, 0.59, 0.6682], ["Mg", 0.4015, 0.9675, 0.8408], ["O", 0.9755, 0.4904, 0.9308], ["O", 0.3358, 0.1557, 0.9638], ["Mg", 0.8923, 0.1271, 0.8863], ["Mg", 0.318, 0.9791, 0.9474], ["O", 0.4782, 0.493, 0.9619], ["O", 0.8315, 0.009, 0.8532], ["Mg", 0.754, 0.6136, 0.8278], ["O", 0.6142, 0.6902, 0.8252], ["N", 0.467, 0.9377, 0.7653], ["O", 0.8798, 0.7538, 0.8613], ["Mg", 0.6643, 0.6479, 0.9479], ["Mg", 0.1888, 0.8985, 0.6835], ["N", 0.1739, 0.1202, 0.8649], ["N", 0.6716, 0.3287, 0.7089], ["N", 0.155, 0.6875, 0.7646], ["Mg", 0.6303, 0.4483, 0.6813], ["Mg", 0.0765, 0.7885, 0.7431], ["Mg", 0.4701, 0.4994, 0.8388], ["Mg", 0.3396, 0.7246, 0.7513], ["Mg", 0.2147, 0.6278, 0.6959], ["Mg", 0.6378, 0.8417, 0.8501], ["N", 0.4179, 0.6172, 0.7722], ["Mg", 0.738, 0.0017, 0.7574], ["O", 0.0262, 0.8935, 0.7085], ["O", 0.4493, 0.1504, 0.8169], ["Mg", 0.8365, 0.5448, 0.7773], ["N", 0.3795, 0.4818, 0.8738], ["N", 0.1734, 0.5002, 0.9763], ["Mg", 0.4059, 0.6535, 0.8891], ["Mg", 0.0954, 0.5294, 0.8972], ["Mg", 0.9684, 0.3038, 0.9325], ["O", 0.5819, 0.0307, 0.6827], ["O", 0.1414, 0.2909, 0.9297], ["Mg", 0.6044, 0.6465, 0.7863], ["Mg", 0.5199, 0.6567, 0.6867], ["O", 0.8491, 0.676, 0.9619], ["Mg", 0.3086, 0.0955, 0.8906], ["Mg", 0.4947, 0.8096, 0.795], ["O", 0.6839, 0.8476, 0.6061], ["O", 0.4984, 0.9866, 0.9578], ["Mg", 0.1849, 0.1425, 0.9369], ["N", 0.1582, 0.3246, 0.6149], ["Mg", 0.6862, 0.1825, 0.6263], ["Mg", 0.4827, 0.3155, 0.7899], ["Mg", 0.059, 0.5027, 0.7461], ["Mg", 0.8365, 0.8025, 0.7345], ["Mg", 0.5841, 0.1087, 0.7928], ["Mg", 0.7341, 0.9648, 0.6908], ["O", 0.8734, 0.6515, 0.7416], ["O", 0.8347, 0.691, 0.6097], ["N", 0.4845, 0.4849, 0.7094], ["O", 0.1669, 0.8407, 0.6073], ["Mg", 0.6774, 0.1608, 0.9468], ["O", 0.6533, 0.5054, 0.7901], ["Mg", 0.5204, 0.4377, 0.8909], ["Mg", 0.2555, 0.8748, 0.7856], ["N", 0.4175, 0.7411, 0.7112], ["Mg", 0.5013, 0.8165, 0.934], ["O", 0.3526, 0.3577, 0.8111], ["O", 0.7686, 0.14, 0.914], ["Mg", 0.3413, 0.3211, 0.6858], ["O", 0.7812, 0.1258, 0.7881], ["Mg", 0.015, 0.2678, 0.7196], ["N", 0.4735, 0.084, 0.8753], ["O", 0.58, 0.2401, 0.7653], ["Mg", 0.4924, 0.9507, 0.7208], ["O", 0.1195, 0.3597, 0.7571], ["Mg", 0.1532, 0.6333, 0.9489], ["O", 0.6652, 0.33, 0.9593], ["O", 0.6375, 0.4532, 0.855], ["N", 0.9981, 0.5164, 0.616], ["O", 0.8472, 0.1704, 0.9632], ["Mg", 0.9708, 0.3969, 0.8488], ["O", 0.5307, 0.7463, 0.6529], ["Mg", 0.7478, 0.7748, 0.8953], ["Mg", 0.0973, 0.6148, 0.8034], ["Mg", 0.5517, 0.3702, 0.7353], ["O", 0.085, 0.435, 0.8132], ["N", 0.7981, 0.1194, 0.7226], ["Mg", 0.3215, 0.9992, 0.6252], ["Mg", 0.6023, 0.0254, 0.8896], ["O", 0.3496, 0.0293, 0.7115], ["Mg", 0.9798, 0.9623, 0.8672], ["Mg", 0.8427, 0.0024, 0.942], ["Mg", 0.1817, 0.6895, 0.6247], ["O", 0.1558, 0.0031, 0.6532], ["Mg", 0.8171, 0.5659, 0.879], ["Mg", 0.2979, 0.3844, 0.7375], ["O", 0.8676, 0.9591, 0.6629], ["Mg", 0.333, 0.5056, 0.62], ["O", 0.6672, 0.3385, 0.6103]]}, "structure_after_r2scan": {"lattice_angstrom": [[9.567, 5.524, 0.0], [-9.567, 5.524, 0.0], [0.0, 0.0, 49.098]], "sites_fractional": [["Ga", 0.9992, 0.5062, 0.5765], ["Ga", 0.1671, 0.8364, 0.5694], ["Ga", 0.9998, 0.0028, 0.5691], ["Ga", 0.1635, 0.3332, 0.5753], ["Ga", 0.33, 0.6671, 0.5693], ["Ga", 0.3338, 0.1682, 0.5697], ["Ga", 0.5012, 0.5021, 0.5735], ["Ga", 0.6696, 0.8372, 0.5685], ["Ga", 0.4999, 0.0061, 0.5754], ["Ga", 0.6667, 0.3363, 0.5715], ["Ga", 0.8327, 0.6737, 0.5709], ["Ga", 0.8328, 0.1681, 0.5701], ["N", 0.1624, 0.6665, 0.5584], ["N", 0.3358, 0.0022, 0.5581], ["N", 0.1672, 0.171, 0.5584], ["N", 0.3314, 0.4987, 0.5592], ["N", 0.4997, 0.8381, 0.5589], ["N", 0.5011, 0.3362, 0.5584], ["N", 0.6654, 0.6678, 0.5577], ["N", 0.835, 0.0041, 0.5568], ["N", 0.6652, 0.1688, 0.5589], ["N", 0.8342, 0.505, 0.5598], ["N", 0.9998, 0.836, 0.5574], ["N", 0.0006, 0.3395, 0.56], ["Ga", 0.1649, 0.6653, 0.5187], ["Ga", 0.3348, 0.0004, 0.5186], ["Ga", 0.1671, 0.1685, 0.5187], ["Ga", 0.3329, 0.4986, 0.5194], ["Ga", 0.4996, 0.8349, 0.5189], ["Ga", 0.5007, 0.3344, 0.5188], ["Ga", 0.666, 0.6657, 0.5184], ["Ga", 0.8338, 0.001, 0.5176], ["Ga", 0.6656, 0.1664, 0.5191], ["Ga", 0.8344, 0.5005, 0.5195], ["Ga", 0.9997, 0.8333, 0.518], ["Ga", 0.0014, 0.3355, 0.5199], ["N", 0.0, 0.5, 0.5055], ["N", 0.1667, 0.8333, 0.5055], ["N", 0.0, 0.0, 0.5055], ["N", 0.1667, 0.3333, 0.5055], ["N", 0.3333, 0.6667, 0.5055], ["N", 0.3333, 0.1667, 0.5055], ["N", 0.5, 0.5, 0.5055], ["N", 0.6667, 0.8333, 0.5055], ["N", 0.5, 0.0, 0.5055], ["N", 0.6667, 0.3333, 0.5055], ["N", 0.8333, 0.6667, 0.5055], ["N", 0.8333, 0.1667, 0.5055], ["Ga", 0.0, 0.5, 0.4657], ["Ga", 0.1667, 0.8333, 0.4657], ["Ga", 0.0, 0.0, 0.4657], ["Ga", 0.1667, 0.3333, 0.4657], ["Ga", 0.3333, 0.6667, 0.4657], ["Ga", 0.3333, 0.1667, 0.4657], ["Ga", 0.5, 0.5, 0.4657], ["Ga", 0.6667, 0.8333, 0.4657], ["Ga", 0.5, 0.0, 0.4657], ["Ga", 0.6667, 0.3333, 0.4657], ["Ga", 0.8333, 0.6667, 0.4657], ["Ga", 0.8333, 0.1667, 0.4657], ["N", 0.1667, 0.6667, 0.4526], ["N", 0.3333, 1.0, 0.4526], ["N", 0.1667, 0.1667, 0.4526], ["N", 0.3333, 0.5, 0.4526], ["N", 0.5, 0.8333, 0.4526], ["N", 0.5, 0.3333, 0.4526], ["N", 0.6667, 0.6667, 0.4526], ["N", 0.8333, 1.0, 0.4526], ["N", 0.6667, 0.1667, 0.4526], ["N", 0.8333, 0.5, 0.4526], ["N", 0.0, 0.8333, 0.4526], ["N", 1.0, 0.3333, 0.4526], ["Ga", 0.1667, 0.6667, 0.4128], ["Ga", 0.3333, 1.0, 0.4128], ["Ga", 0.1667, 0.1667, 0.4128], ["Ga", 0.3333, 0.5, 0.4128], ["Ga", 0.5, 0.8333, 0.4128], ["Ga", 0.5, 0.3333, 0.4128], ["Ga", 0.6667, 0.6667, 0.4128], ["Ga", 0.8333, 1.0, 0.4128], ["Ga", 0.6667, 0.1667, 0.4128], ["Ga", 0.8333, 0.5, 0.4128], ["Ga", 0.0, 0.8333, 0.4128], ["Ga", 1.0, 0.3333, 0.4128], ["N", 0.0, 0.5, 0.3997], ["N", 0.1667, 0.8333, 0.3997], ["N", 0.0, 0.0, 0.3997], ["N", 0.1667, 0.3333, 0.3997], ["N", 0.3333, 0.6667, 0.3997], ["N", 0.3333, 0.1667, 0.3997], ["N", 0.5, 0.5, 0.3997], ["N", 0.6667, 0.8333, 0.3997], ["N", 0.5, 0.0, 0.3997], ["N", 0.6667, 0.3333, 0.3997], ["N", 0.8333, 0.6667, 0.3997], ["N", 0.8333, 0.1667, 0.3997], ["Ga", 0.0, 0.5, 0.3599], ["Ga", 0.1667, 0.8333, 0.3599], ["Ga", 0.0, 0.0, 0.3599], ["Ga", 0.1667, 0.3333, 0.3599], ["Ga", 0.3333, 0.6667, 0.3599], ["Ga", 0.3333, 0.1667, 0.3599], ["Ga", 0.5, 0.5, 0.3599], ["Ga", 0.6667, 0.8333, 0.3599], ["Ga", 0.5, 0.0, 0.3599], ["Ga", 0.6667, 0.3333, 0.3599], ["Ga", 0.8333, 0.6667, 0.3599], ["Ga", 0.8333, 0.1667, 0.3599], ["N", 0.1667, 0.6667, 0.3468], ["N", 0.3333, 1.0, 0.3468], ["N", 0.1667, 0.1667, 0.3468], ["N", 0.3333, 0.5, 0.3468], ["N", 0.5, 0.8333, 0.3468], ["N", 0.5, 0.3333, 0.3468], ["N", 0.6667, 0.6667, 0.3468], ["N", 0.8333, 1.0, 0.3468], ["N", 0.6667, 0.1667, 0.3468], ["N", 0.8333, 0.5, 0.3468], ["N", 0.0, 0.8333, 0.3468], ["N", 1.0, 0.3333, 0.3468], ["H", 0.3333, 1.0, 0.3261], ["H", 0.1667, 0.1667, 0.3261], ["H", 0.3333, 0.5, 0.3261], ["H", 0.5, 0.8333, 0.3261], ["H", 0.6667, 0.6667, 0.3261], ["H", 0.6667, 0.1667, 0.3261], ["H", 0.8333, 0.5, 0.3261], ["H", 0.0, 0.8333, 0.3261], ["H", 1.0, 0.3333, 0.3261], ["Ga", 0.0187, 0.4958, 0.0014], ["Ga", 0.1649, 0.829, 0.0017], ["Ga", 0.0017, 0.0028, 0.9988], ["Ga", 0.167, 0.3493, 0.0008], ["Ga", 0.3165, 0.6459, 0.0014], ["Ga", 0.3318, 0.165, 0.0007], ["Ga", 0.4978, 0.4965, 0.0004], ["Ga", 0.664, 0.8286, 0.9974], ["Ga", 0.4959, 0.9915, 0.9976], ["Ga", 0.6699, 0.3319, 0.9985], ["Ga", 0.8418, 0.6682, 0.9997], ["Ga", 0.8349, 0.1628, 0.0002], ["N", 0.1665, 0.6694, 0.0162], ["N", 0.3345, 0.9976, 0.0127], ["N", 0.1667, 0.174, 0.0117], ["N", 0.3408, 0.4972, 0.016], ["N", 0.4931, 0.823, 0.0104], ["N", 0.5043, 0.3322, 0.0124], ["N", 0.6695, 0.6645, 0.0115], ["N", 0.8292, 0.9929, 0.0122], ["N", 0.6629, 0.1605, 0.0112], ["N", 0.842, 0.4973, 0.0109], ["N", 0.0022, 0.837, 0.0133], ["N", 0.9931, 0.323, 0.0156], ["Ga", 0.1666, 0.6673, 0.0545], ["Ga", 0.3341, 0.9995, 0.0526], ["Ga", 0.1662, 0.1681, 0.0522], ["Ga", 0.3344, 0.4995, 0.0544], ["Ga", 0.4991, 0.8319, 0.0517], ["Ga", 0.5008, 0.3337, 0.0525], ["Ga", 0.6669, 0.6668, 0.052], ["Ga", 0.8328, 0.9988, 0.0522], ["Ga", 0.666, 0.1658, 0.0519], ["Ga", 0.8348, 0.4995, 0.052], ["Ga", 0.0003, 0.8341, 0.0528], ["Ga", 0.999, 0.3319, 0.0542], ["N", 0.0, 0.5, 0.0659], ["N", 0.1667, 0.8333, 0.0659], ["N", 0.0, 0.0, 0.0659], ["N", 0.1667, 0.3333, 0.0659], ["N", 0.3333, 0.6667, 0.0659], ["N", 0.3333, 0.1667, 0.0659], ["N", 0.5, 0.5, 0.0659], ["N", 0.6667, 0.8333, 0.0659], ["N", 0.5, 0.0, 0.0659], ["N", 0.6667, 0.3333, 0.0659], ["N", 0.8333, 0.6667, 0.0659], ["N", 0.8333, 0.1667, 0.0659], ["Ga", 0.0, 0.5, 0.1058], ["Ga", 0.1667, 0.8333, 0.1058], ["Ga", 0.0, 0.0, 0.1058], ["Ga", 0.1667, 0.3333, 0.1058], ["Ga", 0.3333, 0.6667, 0.1058], ["Ga", 0.3333, 0.1667, 0.1058], ["Ga", 0.5, 0.5, 0.1058], ["Ga", 0.6667, 0.8333, 0.1058], ["Ga", 0.5, 0.0, 0.1058], ["Ga", 0.6667, 0.3333, 0.1058], ["Ga", 0.8333, 0.6667, 0.1058], ["Ga", 0.8333, 0.1667, 0.1058], ["N", 0.1667, 0.6667, 0.1188], ["N", 0.3333, 1.0, 0.1188], ["N", 0.1667, 0.1667, 0.1188], ["N", 0.3333, 0.5, 0.1188], ["N", 0.5, 0.8333, 0.1188], ["N", 0.5, 0.3333, 0.1188], ["N", 0.6667, 0.6667, 0.1188], ["N", 0.8333, 1.0, 0.1188], ["N", 0.6667, 0.1667, 0.1188], ["N", 0.8333, 0.5, 0.1188], ["N", 0.0, 0.8333, 0.1188], ["N", 1.0, 0.3333, 0.1188], ["Ga", 0.1667, 0.6667, 0.1587], ["Ga", 0.3333, 1.0, 0.1587], ["Ga", 0.1667, 0.1667, 0.1587], ["Ga", 0.3333, 0.5, 0.1587], ["Ga", 0.5, 0.8333, 0.1587], ["Ga", 0.5, 0.3333, 0.1587], ["Ga", 0.6667, 0.6667, 0.1587], ["Ga", 0.8333, 1.0, 0.1587], ["Ga", 0.6667, 0.1667, 0.1587], ["Ga", 0.8333, 0.5, 0.1587], ["Ga", 0.0, 0.8333, 0.1587], ["Ga", 1.0, 0.3333, 0.1587], ["N", 0.0, 0.5, 0.1717], ["N", 0.1667, 0.8333, 0.1717], ["N", 0.0, 0.0, 0.1717], ["N", 0.1667, 0.3333, 0.1717], ["N", 0.3333, 0.6667, 0.1717], ["N", 0.3333, 0.1667, 0.1717], ["N", 0.5, 0.5, 0.1717], ["N", 0.6667, 0.8333, 0.1717], ["N", 0.5, 0.0, 0.1717], ["N", 0.6667, 0.3333, 0.1717], ["N", 0.8333, 0.6667, 0.1717], ["N", 0.8333, 0.1667, 0.1717], ["Ga", 0.0, 0.5, 0.2116], ["Ga", 0.1667, 0.8333, 0.2116], ["Ga", 0.0, 0.0, 0.2116], ["Ga", 0.1667, 0.3333, 0.2116], ["Ga", 0.3333, 0.6667, 0.2116], ["Ga", 0.3333, 0.1667, 0.2116], ["Ga", 0.5, 0.5, 0.2116], ["Ga", 0.6667, 0.8333, 0.2116], ["Ga", 0.5, 0.0, 0.2116], ["Ga", 0.6667, 0.3333, 0.2116], ["Ga", 0.8333, 0.6667, 0.2116], ["Ga", 0.8333, 0.1667, 0.2116], ["N", 0.1667, 0.6667, 0.2246], ["N", 0.3333, 1.0, 0.2246], ["N", 0.1667, 0.1667, 0.2246], ["N", 0.3333, 0.5, 0.2246], ["N", 0.5, 0.8333, 0.2246], ["N", 0.5, 0.3333, 0.2246], ["N", 0.6667, 0.6667, 0.2246], ["N", 0.8333, 1.0, 0.2246], ["N", 0.6667, 0.1667, 0.2246], ["N", 0.8333, 0.5, 0.2246], ["N", 0.0, 0.8333, 0.2246], ["N", 1.0, 0.3333, 0.2246], ["H", 0.3333, 1.0, 0.2454], ["H", 0.1667, 0.1667, 0.2454], ["H", 0.3333, 0.5, 0.2454], ["H", 0.5, 0.8333, 0.2454], ["H", 0.6667, 0.6667, 0.2454], ["H", 0.6667, 0.1667, 0.2454], ["H", 0.8333, 0.5, 0.2454], ["H", 0.0, 0.8333, 0.2454], ["H", 1.0, 0.3333, 0.2454], ["N", 0.0154, 0.4744, 0.7041], ["Mg", 0.4331, 0.8442, 0.6701], ["Mg", 0.7303, 0.2602, 0.7435], ["Mg", 0.9807, 0.3283, 0.6243], ["Mg", 0.9491, 0.3106, 0.7851], ["Mg", 0.5973, 0.2546, 0.8502], ["Mg", 0.0468, 0.0592, 0.6803], ["O", 0.5566, 0.9425, 0.8252], ["Mg", 0.2509, 0.4506, 0.7926], ["Mg", 0.2858, 0.4743, 0.9418], ["Mg", 0.0114, 0.8492, 0.6242], ["N", 0.704, 0.5764, 0.9124], ["O", 0.22, 0.8118, 0.8235], ["Mg", 0.8137, 0.5217, 0.6244], ["O", 0.8375, 0.2917, 0.6546], ["O", 0.3284, 0.6707, 0.6074], ["N", 0.5866, 0.8324, 0.8921], ["N", 0.2242, 0.7664, 0.6641], ["O", 0.1598, 0.8039, 0.9641], ["Mg", 0.1838, 0.0938, 0.7309], ["O", 0.0034, 0.9998, 0.9614], ["O", 0.3323, 0.1621, 0.6077], ["Mg", 0.7623, 0.096, 0.8268], ["Mg", 0.7671, 0.2336, 0.6906], ["N", 0.156, 0.2243, 0.705], ["Mg", 0.2838, 0.1869, 0.8316], ["Mg", 0.8468, 0.7781, 0.6802], ["Mg", 0.5071, 0.8291, 0.6181], ["O", 0.9941, 0.5727, 0.8682], ["Mg", 0.037, 0.7367, 0.8447], ["Mg", 0.4981, 0.1651, 0.6879], ["O", 0.356, 0.2612, 0.7515], ["Mg", 0.8081, 0.5075, 0.9389], ["O", 0.0233, 0.3323, 0.8832], ["O", 0.9976, 0.0004, 0.607], ["O", 0.6617, 0.8248, 0.9582], ["O", 0.9244, 0.632, 0.8121], ["Mg", 0.8397, 0.002, 0.6239], ["N", 0.5011, 0.0062, 0.615], ["Mg", 0.1669, 0.1529, 0.6227], ["N", 0.5053, 0.5037, 0.6119], ["Mg", 0.389, 0.0924, 0.7524], ["O", 0.8295, 0.1575, 0.6079], ["Mg", 0.8549, 0.5245, 0.7108], ["Mg", 0.6575, 0.6828, 0.6247], ["O", 0.383, 0.2716, 0.9131], ["O", 0.8778, 0.4096, 0.7641], ["N", 0.2952, 0.6485, 0.9221], ["O", 0.8979, 0.9648, 0.9061], ["O", 0.4625, 0.285, 0.6632], ["O", 0.1818, 0.9717, 0.9208], ["Mg", 0.1985, 0.3052, 0.8845], ["O", 0.1804, 0.9739, 0.7608], ["Mg", 0.0186, 0.8465, 0.9436], ["Mg", 0.9589, 0.4986, 0.6635], ["Mg", 0.5366, 0.6864, 0.7365], ["O", 0.7033, 0.7823, 0.7046], ["Mg", 0.4909, 0.3255, 0.6235], ["Mg", 0.4831, 0.3234, 0.9466], ["O", 0.7723, 0.2621, 0.8403], ["O", 0.7078, 0.8168, 0.7611], ["N", 0.8225, 0.5907, 0.6676], ["Mg", 0.3962, 0.969, 0.8404], ["O", 0.9729, 0.4913, 0.9307], ["O", 0.3331, 0.1529, 0.9638], ["Mg", 0.8832, 0.1253, 0.8857], ["Mg", 0.3155, 0.9774, 0.9469], ["O", 0.4761, 0.4915, 0.962], ["O", 0.8274, 0.0103, 0.8523], ["Mg", 0.7496, 0.6139, 0.8278], ["O", 0.6131, 0.6894, 0.8263], ["N", 0.4535, 0.9415, 0.7653], ["O", 0.8758, 0.7548, 0.8614], ["Mg", 0.6613, 0.647, 0.9478], ["Mg", 0.1877, 0.9072, 0.6833], ["N", 0.1705, 0.1216, 0.8645], ["N", 0.6665, 0.3304, 0.7088], ["N", 0.1451, 0.6903, 0.7641], ["Mg", 0.6245, 0.4509, 0.6815], ["Mg", 0.07, 0.7931, 0.7425], ["Mg", 0.4664, 0.4999, 0.8394], ["Mg", 0.3304, 0.7273, 0.7513], ["Mg", 0.2094, 0.6385, 0.6953], ["Mg", 0.6341, 0.8431, 0.8499], ["N", 0.4136, 0.6267, 0.7731], ["Mg", 0.7421, 0.0075, 0.7573], ["O", 0.0212, 0.8965, 0.7079], ["O", 0.4437, 0.1527, 0.8166], ["Mg", 0.8326, 0.5498, 0.7765], ["N", 0.375, 0.4806, 0.8742], ["N", 0.1737, 0.5011, 0.976], ["Mg", 0.4038, 0.6541, 0.8889], ["Mg", 0.0935, 0.5326, 0.8969], ["Mg", 0.9631, 0.3023, 0.9306], ["O", 0.5777, 0.034, 0.6832], ["O", 0.1371, 0.2891, 0.9297], ["Mg", 0.5996, 0.6544, 0.7872], ["Mg", 0.5136, 0.6585, 0.6872], ["O", 0.8466, 0.6747, 0.962], ["Mg", 0.3039, 0.0943, 0.89], ["Mg", 0.4806, 0.8151, 0.7946], ["O", 0.6811, 0.847, 0.6062], ["O", 0.4965, 0.9861, 0.9578], ["Mg", 0.1826, 0.1415, 0.9362], ["N", 0.1582, 0.3262, 0.6151], ["Mg", 0.6838, 0.1821, 0.626], ["Mg", 0.4795, 0.3209, 0.7898], ["Mg", 0.0541, 0.5058, 0.7456], ["Mg", 0.8292, 0.8027, 0.7344], ["Mg", 0.5767, 0.1117, 0.7923], ["Mg", 0.7311, 0.9674, 0.6915], ["O", 0.8679, 0.6536, 0.7405], ["O", 0.8335, 0.6939, 0.6093], ["N", 0.4788, 0.4862, 0.7092], ["O", 0.1641, 0.8412, 0.6071], ["Mg", 0.6752, 0.1607, 0.9468], ["O", 0.6482, 0.5115, 0.7883], ["Mg", 0.5156, 0.4369, 0.8912], ["Mg", 0.2453, 0.8781, 0.7852], ["N", 0.4116, 0.7447, 0.7113], ["Mg", 0.4984, 0.8151, 0.9336], ["O", 0.3494, 0.3616, 0.8112], ["O", 0.7621, 0.1436, 0.9132], ["Mg", 0.3365, 0.3237, 0.6851], ["O", 0.7757, 0.1302, 0.7876], ["Mg", 0.0115, 0.2737, 0.7188], ["N", 0.4684, 0.0837, 0.8746], ["O", 0.5744, 0.2439, 0.7649], ["Mg", 0.4821, 0.9529, 0.7212], ["O", 0.1159, 0.3649, 0.7565], ["Mg", 0.1511, 0.6325, 0.9488], ["O", 0.6633, 0.33, 0.9594], ["O", 0.6333, 0.4527, 0.8549], ["N", 0.9939, 0.5161, 0.6161], ["O", 0.845, 0.1692, 0.9628], ["Mg", 0.9654, 0.3971, 0.8488], ["O", 0.522, 0.7407, 0.6526], ["Mg", 0.7452, 0.7756, 0.895], ["Mg", 0.092, 0.6175, 0.803], ["Mg", 0.548, 0.3744, 0.7356], ["O", 0.08, 0.4385, 0.8129], ["N", 0.797, 0.1235, 0.7225], ["Mg", 0.3196, 0.9971, 0.6256], ["Mg", 0.5941, 0.0241, 0.8897], ["O", 0.3435, 0.0347, 0.7115], ["Mg", 0.9763, 0.9646, 0.8668], ["Mg", 0.842, 0.0015, 0.9422], ["Mg", 0.178, 0.6897, 0.6249], ["O", 0.1507, 0.007, 0.653], ["Mg", 0.8124, 0.566, 0.8789], ["Mg", 0.2907, 0.3843, 0.7365], ["O", 0.8616, 0.9597, 0.6628], ["Mg", 0.3334, 0.5078, 0.6206], ["O", 0.6654, 0.3386, 0.6101]]}, "definitions": "The barrier for holes is the channel's valence edge less the insulator's, and that for electrons is the insulator's conduction edge less the channel's. By our own rule, the glass's valence edge passes over one filled level for every 20 anions, which in oxides usually puts it 0.2 to 0.7 eV under the highest, and with nitrogen can put it further. Its conduction edge passes over up to as many empty levels that are spread over fewer than ten atoms.", "run_times": ["r²SCAN and HSE06 on the channel's crystal (4 atoms): 11 s on 16 vCPUs (Intel Xeon).", "melt, quench and vibrations of the glass with PET-MAD, 6 runs (140 atoms): 3,152 to 3,461 s each on 4 vCPUs (AMD EPYC).", "r²SCAN relaxation of the glass in the DFT code, 6 runs (140 atoms): 93 to 361 s each on 16 vCPUs (AMD EPYC).", "levels of the glass in the DFT code, once with HSE06 and twice with dielectric-dependent PBE0, 6 runs (140 atoms): 344 to 725 s each on 16 vCPUs (AMD EPYC, Intel Xeon).", "melt and quench of the insulator on the channel with PET-MAD, 10 runs (322 atoms): 1,513 to 9,881 s each on 16 vCPUs (AMD EPYC).", "r²SCAN relaxation of the stack in the DFT code, 10 runs (412 atoms): 320 to 718 s each on 16 vCPUs (AMD EPYC, Intel Xeon)."]}